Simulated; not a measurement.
{"formula": "InGeTe2", "space_group": "R-3m", "property": "surface energy and work function", "of": {"face": "(0 0 0 1)", "termination": "half a plane of In, with Te at 1.84 Å beneath it as cut"}, "method": {"name": "r²SCAN+rVV10 on a slab", "program": "dft", "known_error": "In our r²SCAN tests, work functions were 0.2 eV too low on average and up to 0.7 (37 faces of 16 crystals), and five elements' mean surface energies within 21% of measurement; compounds' are untested."}, "notes": ["The surface stress is rough: in our test on one face of a metal, it went from 0.8 to 1.9 N/m with the mesh and the thickness.", "The cut leaves half of one plane on each side, and a face that ends in a whole plane can have very different values.", "The cut breaks 18.9 In–Te (3.08 Å) bonds per nm², for the two new faces together.", "The slab is bare and stoichiometric. A learned potential (PET-OMat) chose its cut and starting positions, from which r²SCAN+rVV10 relaxed it. A reconstruction may have been missed, and no other thickness was tried.", "The values leave out spin–orbit coupling."], "caution": "Some of these results are doubtful; see the notes after them.", "structure": {"cell": {"a": 4.283, "c": 21.024}, "sites": [["In", "3a", 0, 0, 0], ["Ge", "3b", 0, 0, 0.5], ["Te", "6c", 0, 0, 0.2459]], "relaxed_in": "r²SCAN+rVV10", "starting_structure": "a calculated one from the Materials Project", "slab": {"atoms": 16, "thickness_A": 14.0, "surface_cell": {"a": 4.28, "b": 7.42, "gamma": 90.0}}}, "values": {"surface_energy_J_per_m2": 0.4, "work_function_eV": null, "tensile_surface_stress_averaged_over_directions_N_per_m": 0.5, "outer_atoms_move_out_from_slab_middle_A": {"In": -0.06}}, "ground_state": {"method": "r²SCAN+rVV10", "program": "dft", "energy_above_hull_meV_per_atom": 91, "magnetic_order": "none"}, "notes_on_the_results": {"notes": ["The crystal has next to no gap, but the slab has one of 0.38 eV, and its Fermi level is taken at the middle of that. So its levels are unreliable, and aren't given as values.", "The atoms of so soft a crystal can stay where the learned potential left them, with forces under the limit, so the outer atoms' moves are unsure.", "Another cut of this face gives 0.41 J/m²."]}, "run_times": {"this_property": ["The learned potential PET-OMat, first guess at the structure, which DFT may not use (4 atoms): 8 s on 4 vCPUs (AMD EPYC).", "The learned potential PET-OMat, screening and relaxations of candidate slabs, 3 runs (at most 112 atoms): from 28 s (1 face) to 3.0 min (13 faces) on 16 vCPUs (AMD EPYC), summing to 4.1 min.", "r²SCAN+rVV10 relaxation in a fixed cell (20 atoms, 45 k-points, cell with vacuum, 5 steps): 3.4 min on 4 vCPUs (Intel Xeon Platinum 8488C).", "r²SCAN+rVV10 relaxation in a fixed cell, 3 runs (16 atoms, 45 k-points, cell with vacuum): from 15 s (5 steps) to 55 s (6 steps) on 16 vCPUs, summing to 2.0 min.", "r²SCAN+rVV10 single point (20 atoms, 91 k-points, cell with vacuum): 3 s on one H100 GPU.", "r²SCAN+rVV10 single point, 4 runs: from 14 s to 35 s (both of those: 16 atoms, 104 k-points, cell with vacuum) on 16 vCPUs (AMD EPYC), summing to 85 s.", "r²SCAN+rVV10 single point (4 atoms, 1,872 k-points): 43 s on 4 vCPUs (Intel Xeon).", "r²SCAN+rVV10 single point, 3 runs: from 52 s (8 atoms, 936 k-points) to 2.6 min (32 atoms, 52 k-points, cell with vacuum) on 4 vCPUs, summing to 4.4 min.", "r²SCAN+rVV10 single point, 2 runs: 37 s (8 atoms, 1,008 k-points) and 46 s (32 atoms, 56 k-points, cell with vacuum) on 16 vCPUs (AMD EPYC).", "r²SCAN+rVV10 single point with band energies (16 atoms, 104 k-points, bands at 26 k-points, cell with vacuum): 18 s on 16 vCPUs (AMD EPYC).", "r²SCAN+rVV10 relaxation in a fixed cell, 2 runs (32 atoms, cell with vacuum): 36 s (25 k-points, 5 steps) and 61 s (27 k-points, 6 steps) on 16 vCPUs (AMD EPYC).", "Together these used 3.5 vCPU-hours and 3 s of an H100.", "These runs were for 6 cuts of its faces together."]}}